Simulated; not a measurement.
{"material": "amorphous SiO₂/largely crystalline HfO₂ with an oxide layer of 75% Cs and 25% Ga", "family": "dipole layers between amorphous silica and largely crystalline hafnia", "design": {"dopant": "Ga", "codopant": "Cs", "share": 75}, "added_cations_1e14_per_cm2": {"Cs": 5.44, "Ga": 1.81}, "method": "Learned potentials made this structure. NEP89 quenched the two films, and PET-MAD relaxed them, and then, with every mass set to 25 u, melted the middle of the stack at 5000 K, held it at 3200 K for 4.5 ps, cooled it to 1400 K in 9 ps and then to 100 K, and relaxed it. r²SCAN at 500 eV (PAW, Γ point, dipole correction) then relaxed it for up to 12 steps, towards 0.12 eV/Å. Atoms tagged 0 stayed where the potentials put them, and those tagged 2 moved as one body. The undoped stacks' and crystalline oxides' values were calculated beforehand in the DFT code, with the same PAW files. A threshold shift is the vacuum step of a blank, which is the same stack with a layer of HfO₂, less this stack's.", "check_against_measurements": "This method missed its check: for six elements, differences between mean shifts were 0.32 V off, where 0.25 was allowed and predicting no change gives 0.44. That supports a large change's direction, and not its size. The other quantities are unchecked. No measured shift was compared for Cs. No measured shift was compared for Ga.", "limits": "There is no silicon channel, gate metal or fixed charge, and the layer was put at the interface by hand. The potentials have no explicit long-range electrostatics. PET-MAD's energies favour large dipoles more than r²SCAN's do, so it probably exaggerates differences between layers. The slab's free faces can set its gap. The melt's height is fixed by an assumed volume for each oxide, which the added thickness mostly repeats.", "note": "This is one small glass. Its step scatters from glass to glass by 0.6 to 1.2 V, depending on the layer, so only the mean of many is a prediction. A state's shares are as the DFT code divides it among the atoms, and another division would give other shares.", "zero_of_the_shifts": "The blank only adds HfO₂ to HfO₂, which should shift nothing, yet its vacuum step lies 0.26 ± 0.05 V from that of the stack with no layer, for an unknown cause. So the zero of these shifts is unsure by about that much, and those from the blank were mostly more negative than the measured ones.", "threshold_shift_of_all_cells_V": {"mean": -1.679, "standard_error": 0.126, "cells": 123, "mean_from_the_stack_with_no_layer": -1.419}, "r2SCAN": {"vacuum_step_hafnia_less_silica_eV": -1.01, "slab_gap_eV": 3.844, "highest_filled_state_shares": {"Si": 0.05, "O": 0.93, "Hf": 0.0, "Cs": 0.02, "Ga": 0.0}, "lowest_empty_state_shares": {"Si": 0.03, "O": 0.48, "Hf": 0.3, "Cs": 0.18, "Ga": 0.01}, "threshold_shift_V": -0.823, "largest_force_left_eV_per_angstrom": 0.332, "dopants": {"Cs": {"effective_coordination_number": 5.1, "oxygen_bond_angstrom": 3.056, "share_of_its_oxygens_on_Si": 0.54, "share_of_its_oxygens_on_Hf": 0.42}, "Ga": {"effective_coordination_number": 3.89, "oxygen_bond_angstrom": 1.84, "share_of_its_oxygens_on_Si": 0.14, "share_of_its_oxygens_on_Hf": 0.71}}, "Si_O_Si_bridges": 46, "oxygens_on_one_Si": 4, "O_O_bonds": 0}, "structure_from_the_learned_potentials": {"cell_angstrom": [10.5, 10.5, 30.0], "elements": "Si O O O O Si O Si O O O O O O O O Si O O O O Si Si O Si Si Si Si O O O O O O O O O Si O O O Si Si O O O Si O Si Si Si Si O O Si O O O O O O O Si Si O O Si Si O Si O O Hf O O O Hf O O Hf O Hf Hf Hf O O O Hf Hf Hf O O O O O O O O O O O Hf O Hf Hf O O O Hf Hf O Hf O Hf O O O O O Hf Hf O O O O O Hf O O O O Hf Hf O Hf O O O O O O O Hf Hf O Cs Ga Cs Cs Cs O Cs Ga O O O O Cs", "tags": "11111001100110100000000001110111011111111100100110011011011010110000000121211111112121121212121212212222112111111121222221222111221221112222122211111111111111", "positions_angstrom": [[1.659, 9.477, 11.382], [6.686, 3.669, 11.273], [8.369, 10.09, 12.921], [2.185, 7.906, 11.316], [3.934, 0.277, 10.104], [8.188, 0.898, 6.817], [1.486, 5.811, 5.169], [3.786, 1.139, 11.447], [0.143, 6.079, 11.744], [5.612, 6.841, 7.165], [10.018, 4.666, 8.428], [7.962, 1.631, 10.641], [4.496, 4.753, 10.774], [2.063, 1.444, 7.788], [8.812, 9.193, 10.362], [3.98, 1.221, 5.84], [5.26, 0.381, 6.411], [0.76, 6.857, 7.484], [5.217, 0.581, 8.011], [10.128, 4.132, 5.921], [8.543, 2.496, 7.144], [6.962, 6.324, 7.964], [1.515, 7.2, 6.078], [6.756, 0.891, 6.005], [4.861, 9.972, 9.119], [1.645, 6.318, 11.219], [9.549, 2.118, 10.779], [8.922, 1.084, 13.384], [9.312, 0.175, 5.843], [3.076, 2.587, 11.42], [6.493, 6.241, 11.809], [2.548, 5.339, 12.123], [3.102, 7.544, 6.291], [0.247, 9.28, 12.17], [5.384, 1.32, 11.886], [2.756, 10.495, 12.211], [6.243, 9.418, 9.789], [10.02, 4.668, 12.382], [1.455, 10.198, 9.955], [10.384, 1.638, 9.446], [6.524, 5.511, 9.29], [6.826, 2.15, 11.727], [1.259, 4.335, 5.882], [4.125, 8.691, 8.426], [1.685, 5.836, 9.672], [7.865, 5.227, 7.098], [2.407, 1.551, 6.158], [8.605, 7.635, 12.467], [7.634, 6.44, 13.011], [0.943, 5.465, 8.305], [9.067, 4.085, 7.177], [7.742, 9.172, 9.15], [7.553, 2.017, 13.181], [0.387, 9.993, 7.708], [9.134, 9.036, 11.948], [8.556, 5.11, 12.992], [1.448, 0.438, 5.462], [10.021, 1.415, 12.183], [4.274, 3.772, 13.413], [7.754, 7.709, 8.396], [9.72, 3.697, 11.057], [8.077, 10.421, 8.163], [6.068, 5.065, 10.774], [3.63, 4.104, 12.024], [0.643, 8.482, 5.525], [5.111, 9.277, 6.086], [0.287, 9.986, 6.084], [4.492, 8.036, 6.969], [2.027, 2.975, 5.424], [0.948, 0.635, 8.709], [1.867, 4.512, 7.385], [0.344, 4.018, 13.54], [8.487, 9.715, 23.293], [3.334, 7.982, 19.21], [4.606, 9.708, 24.779], [6.288, 1.081, 19.092], [10.133, 0.935, 20.642], [8.77, 1.005, 19.18], [8.759, 9.761, 21.143], [2.362, 5.948, 19.241], [3.582, 1.099, 19.167], [4.835, 7.961, 20.66], [0.653, 0.954, 24.39], [2.331, 9.978, 19.276], [7.372, 0.966, 23.01], [8.775, 6.154, 21.145], [6.302, 4.327, 19.134], [5.904, 0.961, 24.404], [7.452, 6.131, 19.31], [3.244, 6.199, 23.299], [7.34, 9.501, 17.288], [1.798, 9.701, 24.817], [6.015, 6.221, 20.83], [4.607, 6.203, 24.781], [1.058, 1.116, 19.105], [1.799, 6.199, 24.818], [0.716, 9.517, 20.434], [7.052, 6.215, 24.831], [1.802, 2.7, 24.817], [2.38, 6.431, 17.315], [4.657, 4.459, 22.816], [0.655, 7.952, 24.394], [4.653, 0.956, 22.818], [0.654, 4.452, 24.393], [2.228, 2.711, 19.643], [6.021, 9.699, 20.819], [4.61, 2.711, 24.772], [8.778, 2.713, 21.164], [7.47, 2.699, 19.626], [9.934, 7.958, 20.739], [0.758, 2.722, 21.03], [4.935, 0.951, 20.701], [3.495, 6.15, 21.08], [10.145, 4.495, 20.632], [9.9, 0.966, 22.806], [3.52, 2.708, 21.2], [9.904, 7.96, 22.81], [4.657, 7.951, 22.821], [9.857, 9.715, 24.764], [5.903, 4.461, 24.406], [8.49, 6.215, 23.299], [6.965, 6.799, 14.39], [7.375, 7.963, 23.013], [7.053, 2.712, 24.826], [7.049, 9.713, 24.823], [8.702, 7.965, 19.209], [4.94, 4.457, 20.707], [3.5, 9.765, 21.1], [2.126, 0.951, 23.002], [9.858, 6.21, 24.772], [6.056, 2.694, 21.072], [8.488, 2.716, 23.295], [3.243, 9.702, 23.3], [6.093, 7.96, 19.025], [7.455, 9.776, 19.293], [8.788, 4.399, 19.163], [9.901, 4.463, 22.81], [2.13, 7.95, 23.009], [7.374, 4.468, 23.015], [2.126, 4.451, 23.004], [1.071, 4.312, 19.078], [9.86, 2.711, 24.766], [5.906, 7.959, 24.408], [3.242, 2.703, 23.295], [7.296, 6.346, 17.336], [1.766, 1.962, 14.513], [3.267, 8.019, 17.206], [9.308, 4.503, 15.9], [6.142, 0.983, 15.708], [9.914, 8.955, 15.962], [4.796, 8.143, 16.264], [4.96, 5.024, 15.788], [6.43, 7.922, 17.062], [9.419, 1.136, 14.866], [0.72, 6.421, 20.375], [2.196, 9.483, 17.355], [3.596, 4.312, 19.161], [4.935, 8.414, 13.084]]}, "structure_after_r2SCAN": {"cell_angstrom": [10.5, 10.5, 30.0], "elements": "Si O O O O Si O Si O O O O O O O O Si O O O O Si Si O Si Si Si Si O O O O O O O O O Si O O O Si Si O O O Si O Si Si Si Si O O Si O O O O O O O Si Si O O Si Si O Si O O Hf O O O Hf O O Hf O Hf Hf Hf O O O Hf Hf Hf O O O O O O O O O O O Hf O Hf Hf O O O Hf Hf O Hf O Hf O O O O O Hf Hf O O O O O Hf O O O O Hf Hf O Hf O O O O O O O Hf Hf O Cs Ga Cs Cs Cs O Cs Ga O O O O Cs", "tags": "11111001100110100000000001110111011111111100100110011011011010110000000121211111112121121212121212212222112111111121222221222111221221112222122211111111111111", "positions_angstrom": [[1.66, 9.485, 11.369], [6.68, 3.646, 11.273], [8.396, 10.081, 12.939], [2.134, 7.901, 11.255], [3.939, 0.295, 10.095], [8.188, 0.898, 6.817], [1.486, 5.811, 5.169], [3.808, 1.12, 11.454], [0.132, 6.034, 11.693], [5.612, 6.841, 7.165], [10.018, 4.666, 8.428], [7.931, 1.6, 10.615], [4.516, 4.785, 10.75], [2.063, 1.444, 7.788], [8.82, 9.212, 10.356], [3.98, 1.221, 5.84], [5.26, 0.381, 6.411], [0.76, 6.857, 7.484], [5.217, 0.581, 8.011], [10.128, 4.132, 5.921], [8.543, 2.496, 7.144], [6.962, 6.324, 7.964], [1.515, 7.2, 6.078], [6.756, 0.891, 6.005], [4.861, 9.972, 9.119], [1.624, 6.309, 11.18], [9.511, 2.102, 10.74], [8.957, 1.089, 13.366], [9.312, 0.175, 5.843], [3.106, 2.582, 11.415], [6.53, 6.183, 11.892], [2.568, 5.371, 12.086], [3.102, 7.544, 6.291], [0.261, 9.298, 12.177], [5.388, 1.306, 11.913], [2.78, 10.464, 12.21], [6.243, 9.416, 9.779], [10.026, 4.62, 12.332], [1.464, 10.218, 9.956], [10.37, 1.642, 9.417], [6.566, 5.537, 9.323], [6.825, 2.126, 11.729], [1.259, 4.335, 5.882], [4.125, 8.691, 8.426], [1.711, 5.806, 9.656], [7.865, 5.227, 7.098], [2.407, 1.551, 6.158], [8.67, 7.622, 12.418], [7.735, 6.44, 13.002], [0.943, 5.465, 8.305], [9.067, 4.085, 7.177], [7.74, 9.174, 9.147], [7.58, 2.0, 13.166], [0.387, 9.993, 7.708], [9.152, 9.054, 11.936], [8.634, 5.106, 13.07], [1.448, 0.438, 5.462], [10.018, 1.403, 12.127], [4.303, 3.843, 13.364], [7.754, 7.709, 8.396], [9.62, 3.69, 11.016], [8.077, 10.421, 8.163], [6.096, 5.059, 10.791], [3.638, 4.116, 11.98], [0.643, 8.482, 5.525], [5.111, 9.277, 6.086], [0.287, 9.986, 6.084], [4.492, 8.036, 6.969], [2.027, 2.975, 5.424], [0.948, 0.635, 8.709], [1.867, 4.512, 7.385], [0.445, 3.918, 13.377], [8.527, 8.822, 22.952], [3.403, 7.072, 18.904], [4.646, 8.815, 24.438], [6.334, 0.176, 18.728], [10.154, 0.025, 20.279], [8.826, 0.1, 18.805], [8.786, 8.854, 20.791], [2.389, 5.057, 18.963], [3.621, 0.217, 18.821], [4.895, 7.067, 20.358], [0.692, 0.06, 24.049], [2.388, 9.083, 18.954], [7.412, 0.073, 22.669], [8.786, 5.276, 20.793], [6.336, 3.447, 18.784], [5.943, 0.068, 24.063], [7.448, 5.3, 18.968], [3.284, 5.306, 22.958], [7.352, 8.572, 16.916], [1.837, 8.808, 24.477], [6.036, 5.295, 20.526], [4.646, 5.31, 24.44], [1.096, 0.211, 18.757], [1.838, 5.305, 24.477], [0.747, 8.61, 20.058], [7.091, 5.322, 24.491], [1.841, 1.807, 24.476], [2.392, 5.519, 17.034], [4.696, 3.566, 22.475], [0.694, 7.059, 24.054], [4.692, 0.063, 22.477], [0.693, 3.558, 24.052], [2.253, 1.814, 19.32], [6.047, 8.84, 20.504], [4.649, 1.818, 24.432], [8.807, 1.812, 20.808], [7.52, 1.808, 19.26], [9.966, 7.069, 20.393], [0.784, 1.816, 20.69], [4.982, 0.07, 20.353], [3.52, 5.243, 20.759], [10.159, 3.6, 20.285], [9.939, 0.072, 22.465], [3.557, 1.817, 20.864], [9.943, 7.067, 22.47], [4.696, 7.058, 22.48], [9.896, 8.822, 24.423], [5.943, 3.568, 24.065], [8.529, 5.322, 22.958], [7.146, 6.914, 14.409], [7.414, 7.07, 22.672], [7.092, 1.819, 24.485], [7.089, 8.819, 24.482], [8.796, 7.068, 18.816], [4.98, 3.552, 20.366], [3.527, 8.888, 20.759], [2.165, 0.058, 22.661], [9.897, 5.316, 24.431], [6.106, 1.8, 20.71], [8.527, 1.822, 22.954], [3.282, 8.809, 22.96], [6.214, 7.061, 18.835], [7.45, 8.82, 18.931], [8.831, 3.506, 18.811], [9.941, 3.57, 22.469], [2.17, 7.057, 22.668], [7.414, 3.575, 22.674], [2.166, 3.558, 22.663], [1.101, 3.422, 18.755], [9.9, 1.818, 24.425], [5.945, 7.065, 24.067], [3.282, 1.81, 22.954], [7.304, 5.467, 16.98], [1.829, 1.935, 14.477], [3.339, 7.084, 16.932], [9.867, 4.326, 16.0], [6.175, 0.158, 15.521], [10.051, 8.971, 15.838], [4.844, 7.132, 15.99], [5.006, 3.979, 15.972], [6.671, 7.008, 16.245], [9.514, 1.146, 14.823], [0.739, 5.519, 20.06], [2.3, 8.578, 17.037], [3.625, 3.421, 18.82], [4.36, 7.629, 13.257]]}, "run_times": ["melt and quench of 2 cells with the learned potential PET-MAD, 64 runs (158 atoms): 3,193 to 6,081 s each on 4 vCPUs (AMD EPYC).", "r²SCAN relaxation, 125 runs (158 atoms): 126 to 1,366 s each on 16 vCPUs (AMD EPYC, Intel Xeon).", "HSE06 single point, 4 runs (158 atoms): 643 to 978 s each on 16 vCPUs (AMD EPYC, Intel Xeon)."]}